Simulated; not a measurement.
{"formula": "Sr2LuIrO6", "space_group": "P2_1/c", "property": "magnetic ground state among collinear orders", "method": {"name": "r²SCAN", "program": "dft", "known_error": "On oxides and halides that come out as metals without a U in our tests, it told rightly whether a magnet has a net moment or is an antiferromagnet in 25 of 44, and gave moments to 32 of 38 that have no magnetic order. Its competing phases and elements may have used one too. Put on one zero, their energies agreed within 0.13 meV per atom in nine of ten, but about one magnetic run in fifty ended in another state."}, "notes": ["The moments are spins alone, and a site's is that within a sphere whose radius is about 0.4 of its atom's shortest bond. That holds only a third to three quarters of a 4d or 5d ion's spin.", "A label such as O1 counts that element's sites, in the structure's order.", "The values with spin–orbit coupling rest on a further run, with no atom moved and the spins started along c. All the others leave it out.", "Without a U, r²SCAN can turn an insulating oxide or halide with moments into a metal.", "The magnetic orders were compared without spin–orbit coupling, which is strong on Ir, and can change which is lowest.", "r²SCAN can give a metal moments that are too large, or that the real one lacks, and can choose the wrong order."], "caution": "Some of these results are doubtful; see the notes after them.", "values": {"magnetic_order": "ferromagnetic", "kind_of_order_is_decided_in_this_method": true, "net_moment_μB_per_formula_unit": 2.0, "magnetisation_T": 0.17, "site_moments_μB": {"Ir": 0.85, "O1": 0.12, "O2": 0.12, "O3": 0.12}, "spin_polarisation_at_fermi_level_percent": -100, "whole_band_gap_of_the_insulating_spin_eV": 3.45, "with_spin_orbit": {"sizes_of_spin_moments_μB": {"Ir": 0.74}, "net_spin_moment_μB_per_formula_unit": 1.74}, "without_it_on_the_same_k_points": {"sizes_of_spin_moments_μB": {"Ir": 0.85}, "net_spin_moment_μB_per_formula_unit": 2.0}, "list_of_orders": [{"order": "parallel spins", "energy_meV_per_magnetic_atom": 0}, {"order": "spins opposed in 1/4 of the Ir–Ir pairs at 5.74 Å", "energy_meV_per_magnetic_atom": 22}, {"order": "spins opposed in 1/3 of the Ir–Ir pairs at 5.74 Å", "energy_meV_per_magnetic_atom": 34}, {"order": "spins opposed in half of the Ir–Ir pairs at 5.74 Å", "energy_meV_per_magnetic_atom": 41}]}, "structure": {"cell": {"a": 5.744, "b": 5.744, "c": 9.919, "beta": 125.1}, "sites": [["Sr", "4e", 0.2566, 0.0278, 0.7511], ["Lu", "2a", 0, 0, 0], ["Ir", "2d", 0.5, 0, 0.5], ["O", "4e", 0.1993, 0.0107, 0.2626], ["O", "4e", 0.2641, 0.7068, 0.0327], ["O", "4e", 0.3287, 0.2301, 0.0338]], "relaxed_in": "r²SCAN", "starting_structure": "a calculated one from the Materials Project"}, "ground_state": {"method": "r²SCAN", "program": "dft", "energy_above_hull_meV_per_atom": 0}, "notes_on_the_results": {"notes": ["By their coarse meshes of k-points, the list's energies can be several meV off.", "The polarisation is averaged over about 0.1 eV, and is negative since it favours the minority spin.", "This is the lowest state found from ten collinear starts. The list's distances and energies, per Ir, are from rougher runs with fewer k-points, on the structure relaxed from parallel spins. With the two compared states relaxed and with the full k-points, the best other state (spins opposed in 2/3 of the pairs at 5.74 Å) lies 18.1 meV per Ir higher. The gap depends on the magnetic order: on the k-points of the final runs in r²SCAN, an order with opposed spins at +18.1 meV per Ir has a gap of about 0.3 eV, where the given order has none. The list leaves out further states, from +49 up.", "It is a half-metal, with its gap in the majority spin.", "Spin–orbit coupling takes the ground state's density of states at the Fermi level from 0.32 to 0.24 per eV per atom.", "By the formula's charges, its Ir has four 5d electrons, and in an octahedron spin–orbit coupling usually leaves such an ion with no moment (J = 0). So the real crystal may well have no moments on Ir, and no order of them. In our tests K₂OsBr₆ and Ba₂YIrO₆ kept their moments even with the coupling, though both are really non-magnetic (Warzanowski et al., doi:10.1103/PhysRevB.108.125120, 2023; and Hammerath et al., arXiv:1707.06027, 2017)."]}}